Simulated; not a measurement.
{"formula": "W3Mo", "space_group": "P4/mmm", "property": "electron–phonon coupling and superconductivity", "method": {"name": "Harmonic phonons and their coupling to the electrons by linear response in r²SCAN, without spin–orbit coupling, and then the isotropic Eliashberg equations, with an assumed μ* of 0.13, the conventional value (arXiv:cond-mat/9604124), which we take at the phonons' root mean square energy", "program": "dft", "known_error": "In our tests on 39 superconductors it gave 0.3 to 5.5 times the measured transition temperature, and typically 1.3 times, on 20 its λ was typically 1.5 times the value inferred from experiment, and a few metals that hardly superconduct, or don't, got transitions of up to 12 K."}, "notes": ["The mesh of phonons stands for a supercell 13 Å wide. The electrons' smearing of 0.4 eV, with which the phonons were calculated, can hide a weak charge-density wave. For the sums over the Fermi surface, the phonons and their coupling were interpolated onto a much denser mesh.", "Spin–orbit coupling is left out, which may matter with W.", "A transition temperature of zero means that none was found down to 0.1 K."], "caution": "Some of these results are doubtful; see the notes after them.", "values": {"electron_phonon_coupling_lambda": 0.3, "lambda_by_the_element_that_moves": {"W": 0.22, "Mo": 0.08}, "three_lowest_branches_share_of_lambda_percent": 25, "most_strongly_coupled_share_of_the_zone_that_gives_half_of_lambda_percent": 34, "superconducting_temperature_K": 0.0, "superconducting_temperature_at_other_mu_star_K": {"0.10": 0.1, "0.16": 0}, "superconducting_temperature_anisotropic_K": 0.0, "sommerfeld_coefficient_with_phonon_enhancement_mJ_per_K2_per_mol_of_formula_units": 5.1, "states_of_both_spins_at_fermi_level_per_eV_per_atom": 0.42, "plasma_energy_eV": 7.5, "root_mean_square_fermi_speed_1e6_m_per_s": 0.9, "coupling_weighted_logarithmic_mean_phonon_energy_meV": 20, "coupling_weighted_root_mean_square_phonon_energy_meV": 22, "lambda_times_mean_square_phonon_energy_meV2": 140, "phonon_energy_below_which_half_of_lambda_lies_meV": 21, "highest_phonon_energy_meV": 34}, "structure": {"cell": {"a": 4.475, "c": 3.164}, "sites": [["W", "1a", 0, 0, 0], ["W", "2e", 0, 0.5, 0.5], ["Mo", "1c", 0.5, 0.5, 0]], "relaxed_in": "r²SCAN", "starting_structure": "a calculated one from the Alexandria database"}, "ground_state": {"method": "r²SCAN", "program": "dft", "energy_above_hull_meV_per_atom": 3, "magnetic_order": "none"}, "notes_on_the_results": {"notes": ["The density of states is averaged over much less than 0.1 eV, and a mean over that range differs from it.", "With an eighth of the points on the mesh for the Fermi surface, λ comes out 4% lower. The full mesh's density of states is within 3% of the converged one. The phonons' own mesh wasn't refined. At q = (0.5, 0, 0), q = (0.5, 0, 0.5), q = (0.5, 0.5, 0) and q = (0.5, 0.5, 0.5) in the reciprocal axes of the cell that is given, where a distortion would double the primitive cell, the phonons are merely interpolated, so an instability there could be missed."]}, "run_times": {"this_property": ["r²SCAN single point (4 atoms, 175 k-points): 5 s on 4 vCPUs (AMD EPYC).", "r²SCAN relaxation (4 atoms, 588 k-points, 4 steps): 8 s on 4 vCPUs (AMD EPYC).", "r²SCAN relaxation (4 atoms, 3,328 k-points, 4 steps): 9 s on 16 vCPUs (AMD EPYC).", "r²SCAN DFPT electron–phonon coupling with its ground state, Boltzmann resistivity and Eliashberg equations (4 atoms, 972 k-points, 36-point q-mesh, 18,432-point fine k- and q-mesh): 33 min on 60 vCPUs (Intel Xeon).", "Together these used 33 vCPU-hours."]}}